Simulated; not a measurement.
{"formula": "BaAlGe", "space_group": "P-6m2", "property": "phonon-limited electrical resistivity", "method": {"name": "An attempt at harmonic phonons and their coupling to the electrons by linear response in r²SCAN, without spin–orbit coupling", "program": "dft", "known_error": "In our tests, several metals that have been made had an imaginary phonon in PBEsol, and of the 48 that didn't, three had one in r²SCAN."}, "structure": {"cell": {"a": 4.352, "c": 5.206}, "sites": [["Ba", "1a", 0, 0, 0], ["Al", "1d", "1/3", "2/3", 0.5], ["Ge", "1f", "2/3", "1/3", 0.5]], "relaxed_in": "r²SCAN", "starting_structure": "a calculated one from the Materials Project"}, "values": {"resistivity_300K_microohm_cm": null}, "ground_state": {"method": "r²SCAN", "program": "dft", "energy_above_hull_meV_per_atom": 0, "magnetic_order": "none"}, "notes_on_the_results": {"notes": ["No value is given. In r²SCAN it has an imaginary harmonic phonon, of 2.6i meV at q = (0.25, 0, 0.5) in the reciprocal axes of the cell that is given, but the energy's curvature along that mode is only −0.068 eV/Å². That is small enough to be an error of the meshes or the functional. In that phonon, Al has 64% of the atoms' mean square displacement and Ge 35%. That displacement is 100% along c. Of the mean square motion between Al and its nearest neighbours (Ge), nearly all is across the bonds. The run stops at the first phonon past about 2.5i meV, so any that it hadn't reached may be more strongly imaginary. There were 4 runs, in which the phonons' mesh, the k-points and the Fermi surface's mesh stood for supercells of the following widths. At 13, 39 and 96 Å, some phonons came out imaginary between the calculated wavevectors. At 16, 47 and 125 Å, a calculated phonon was imaginary, at 1.4i meV. At 17, 35 and 113 Å, a calculated phonon was imaginary, at 2.2i meV. At 17, 52 and 113 Å, a calculated phonon was imaginary, at 2.6i meV."]}, "run_times": {"this_property": ["r²SCAN single point (3 atoms, 135 k-points): 4 s on 4 vCPUs (AMD EPYC 9R45).", "r²SCAN relaxation, 2 runs (3 atoms, 3 steps): 4 s (567 k-points) and 18 s (2,925 k-points) on 4 vCPUs.", "r²SCAN DFPT electron–phonon coupling with its ground state, Boltzmann resistivity and Eliashberg equations, stopped early after an imaginary phonon, 3 runs (3 atoms): from 8.6 min (9×9×9 k-mesh, 3×3×3 q-mesh) to 14 min (1,296 k-points, 48-point q-mesh) on 16 vCPUs (AMD EPYC), summing to 33 min.", "r²SCAN DFPT electron–phonon coupling with its ground state, Boltzmann resistivity and Eliashberg equations, stopped early after an imaginary phonon (3 atoms, 12×12×12 k-mesh, 4×4×4 q-mesh): 9.6 min on 60 vCPUs (AMD EPYC).", "Together these used 18 vCPU-hours."]}}